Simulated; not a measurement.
{"formula": "LaPt2Ga3", "space_group": "Cmcm", "property": "optical response and colour of a metal", "method": {"name": "r²SCAN", "program": "dft", "known_error": "In our tests on 21 metals, its reflectance near 633 nm missed the measured one by 4 percentage points in the median, but by 19 to 28 in copper, TiN and AuAl₂, and in an earlier test by 38 in VN."}, "notes": ["The spectrum is that of independent particles, without local fields or spin–orbit coupling. The free electrons' damping isn't calculated, but taken as 0.1 eV. The transitions between bands are smeared by 0.1 eV, and their lifetimes, which would smooth peaks and dips, are left out.", "A reflectance is a flat surface's at normal incidence, and the colour is that of its mirror reflection in daylight. They and ε are means over polarisations. The film is free-standing and has that mean ε, and the sunlight is AM1.5G. The sphere is far smaller than the wavelength, and a value for a range is a mean over photon energy.", "r²SCAN misplaces the f levels of La, so the transitions from or to them are unreliable.", "The lowest plasmon is taken as the first energy at which ε₁ rises through zero with an ε₂ under 2, or under 5 if that zero is sharp. The strongest peak of energy loss can lie far higher. Over 8 eV ε₁ often grazes zero, so the plasmon can be many eV wide, and another zero could have counted. Its energy hasn't been tested against measurement."], "structure": {"cell": {"a": 9.968, "b": 8.18, "c": 5.523}, "sites": [["La", "4c", 0, 0.1642, 0.25], ["Pt", "8e", 0.2845, 0, 0], ["Ga", "4c", 0, 0.5569, 0.25], ["Ga", "8g", 0.1726, 0.7826, 0.25]], "relaxed_in": "r²SCAN", "starting_structure": "a guess, made by putting other elements into a known structure and scaling its cell"}, "values": {"unscreened_plasma_energy_of_free_electrons_eV": 3.54, "least_unscreened_plasma_energy_over_polarisations_eV": 2.87, "polarisation_of_plasmon_and_onset": "along b", "lowest_plasmon_eV": 13.46, "interband_onset_eV": null, "reflectance_percent": {"450 nm": 47, "550 nm": 54, "633 nm": 56, "650 nm": 57}, "permittivity_at_633_nm": {"ε1": -1.9, "ε2": 22}, "interband_ε2": {"0.5 eV": 39, "0.75 eV": 30, "1 eV": 26, "1.25 eV": 31, "1.5 eV": 27, "2 eV": 21, "3 eV": 11, "5 eV": 9.7}, "plasmonic_quality_−ε1/ε2_at_633_nm": 0.09, "colour_CIELAB": {"L*": 79, "a*": -1, "b*": 7, "C*": 7}, "sunlight_absorbed_by_an_opaque_piece_percent": 45, "daylight_through_a_10_nm_film_percent": 25, "width_of_hyperbolic_range_eV": 0.0, "absorption_of_a_small_sphere_in_water_um2_per_um3": {"400 to 700 nm": 16, "700 to 1350 nm": 4.7}, "mean_interband_ε2_from_800_to_2500_nm": 29}, "ground_state": {"method": "r²SCAN", "program": "dft", "energy_above_hull_meV_per_atom": 115, "magnetic_order": "none"}, "notes_on_the_results": {"notes": ["The free electrons' plasma energy is 3.54 eV (3.7 along a, 4.0 along b and 2.9 along c). The plasmon is given for light polarised along b, where the crystal conducts best. That polarisation's ε₁ first rises through zero at 1.07 eV, but with an ε₂ of 25 that is too damped to count as a plasmon. The lowest zero that is sharp, or has little loss, is the plasmon at 13.46 eV.", "For light polarised along b, the ε₂ of the transitions between bands is already over 1 at 0.3 eV, the lowest energy that is looked at, so no onset is given. A clear window, in which it stays under 1 just above the plasmon, is looked for only where the plasmon lies under 5 eV.", "At 633 nm, by axis, ε is −7.2 + 29i along a, −4.3 + 21i along b and 5.8 + 17i along c. Depending on the polarisation, it reflects 64% along a, 58% along b and 47% along c, a contrast of 18 points by the unrounded values.", "The absorption of a small sphere of it in water has no strong, clear peak between 0.5 and 5 eV, but rises to 50 μm² per μm³ by 5 eV. The sphere's plasmon needs ε₁ near −3.5 and a small ε₂.", "From 1.67 eV to 3.99 eV, ε₁ is negative for one polarisation and positive for another, and that is the widest of several such stretches. But to count as hyperbolic it has to be larger in size than ε₂ in both, and no such range is 0.05 eV wide. Within that stretch it comes nearest at 2.07 eV, where ε is −8.8 + 25i along a, −3.5 + 18i along b and 6.0 + 17i along c.", "The remaining notes are on the crystal's structure and ground state.", "Another structure of this formula, one from Alexandria in space group C2/m, lies 77 meV per atom below the crystal."]}, "run_times": {"this_property": ["r²SCAN single point with independent-particle optics (12 atoms, 288 k-points, 144-point k-mesh for the optics, 198 bands, k·p interpolation between the k-points): 3.1 min on 4 vCPUs (Intel Xeon)."]}}